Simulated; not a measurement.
{"formula": "NaPbLaBr6", "space_group": "P-31c", "property": "refractive index and optical absorption", "method": {"name": "r²SCAN+rVV10 by independent particles, moved to HSE06's gap, without excitons, local fields, phonons or spin–orbit coupling", "program": "dft", "known_error": "In our tests on 54 crystals with direct gaps over 1.2 eV, it missed the refractive index measured below the gap by 3% on average, while Abbe numbers were about a quarter too high, and absorption near the edge was often only half the measured."}, "notes": ["If p, d or f levels of Pb form a band edge, spin–orbit coupling mixes them, which can brighten a weak or forbidden transition, though not one that parity forbids, and can shrink the spread between polarisations. r²SCAN+rVV10 misplaces the f levels of La, so the transitions from or to them are unreliable.", "The onsets share the error of HSE06's gap. In our tests on ten halides of Tl or Pb, HSE06 without spin–orbit coupling missed the measured gap by 0.3 eV on average, either way.", "In our tests on five halides of Tl or Pb, HSE06's gap with the coupling was 0.4 to 1.0 eV narrower than the measured one.", "The remaining notes are on the crystal's structure and ground state.", "Without spin–orbit coupling, the gap in r²SCAN+rVV10 of a halide of Tl or Pb is typically about 10% too narrow.", "With spin–orbit coupling a gap in r²SCAN+rVV10 is usually too narrow, so it needn't be nearer the real one than the gap without."], "caution": "Some of these results are doubtful; see the notes after them.", "structure": {"cell": {"a": 7.389, "c": 13.092}, "sites": [["Na", "2c", "1/3", "2/3", 0.25], ["Pb", "2b", 0, 0, 0], ["La", "2d", "2/3", "1/3", 0.25], ["Br", "12i", -0.0028, 0.3438, 0.624]], "relaxed_in": "r²SCAN+rVV10", "starting_structure": "a calculated one from the Alexandria database"}, "values": {"refractive_index_at_long_wavelengths": 1.94, "electronic_permittivity": 3.77, "refractive_index_at_589_nm": 2.0, "refractive_index_at_589_nm_by_polarisation": {"across c": 2.01, "along c": 1.99}, "birefringence_at_long_wavelengths": 0.024, "birefringence_at_589_nm": 0.024, "abbe_number": 20, "onset_of_direct_absorption_at_1_per_μm_eV": 4.57, "onset_above_band_gap_eV": 0.35, "onset_of_direct_absorption_at_10_per_μm_eV": 4.78, "direct_absorption_at_589_nm_per_μm": 0, "efficiency_of_an_ideal_solar_cell_0.5_μm_thick_by_direct_absorption_percent": 0.0}, "ground_state": {"method": "r²SCAN+rVV10", "program": "dft", "energy_above_hull_meV_per_atom": 68, "magnetic_order": "none"}, "notes_on_the_results": {"notes": ["Every transition is moved up by 0.69 eV, which makes the least direct gap 4.48 eV, as in HSE06. The band gap in HSE06 is 4.22 eV, and without phonons nothing is absorbed between the two.", "The transition across r²SCAN+rVV10's least direct gap, at Γ, is weak: its Kane energy 2|p|²/m is 0.78 eV, as a mean over polarisations (0.00 across c and 2.3 along c). The first transition at that point whose mean Kane energy is 1 eV or more lies 0.30 eV higher.", "Some polarisation reaches 1 per μm at 4.50 eV, and at 4.68 eV all of them do, a spread of 0.18 eV. By axis, it is first reached at 4.68 eV across c and 4.50 eV along c.", "Up to 11 eV, the mean ε₂, smoothed by 0.1 eV, has peaks of 6.2 at 6.3 eV and 3.4 at 8.8 eV.", "Spin–orbit coupling, which is left out, narrows the least direct gap by 0.87 eV, and may move the onsets by as much."]}, "run_times": {"this_property": ["HSE06 single point with band energies (18 atoms, 12 k-points, bands at 5 k-points): 28 s on 16 vCPUs (Intel Xeon).", "r²SCAN+rVV10 single point with independent-particle optics (18 atoms, 48 k-points, 206 bands, k·p interpolation between the k-points): 2.6 min on 4 vCPUs (Intel Xeon).", "r²SCAN+rVV10 single point with independent-particle optics (18 atoms, 48 k-points, 1 k-point for the optics, 74 empty bands): 58 s on 4 vCPUs (Intel Xeon).", "Together these used 22 vCPU-minutes."]}}